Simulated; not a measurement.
{"formula": "Na6PbO5", "space_group": "I4mm", "property": "Raman spectrum", "method": {"name": "harmonic modes at Γ, from force constants, Born charges and Raman tensors by perturbation theory in r²SCAN, with Placzek's formula for a powder's areas at 532 nm and 300 K, off resonance", "program": "The DFT code, with our own scripts for the modes, their symmetries and their areas", "known_error": "In our tests on 40 insulators, half of 110 measured Raman lines were met within 1.4%, and nine in ten within 7%; the line of largest area was the one that is measured strongest in 8 of 10 crystals (whose spectra we took from memory), and no efficiency was set against a measured one."}, "notes": ["Strongest means of largest area. Widths aren't calculated, and a narrow line may stand taller.", "Only a few kinds of bond are examined in naming a mode's motion, so it may also stretch others.", "The vibrations are calculated without spin–orbit coupling, which can shift them with such heavy atoms.", "Stability away from Γ wasn't calculated.", "The remaining notes are on the crystal's structure and ground state.", "The gap in r²SCAN is typically 20 to 30% too narrow, by our tests."], "caution": "Some of these results are doubtful; see the notes after them.", "structure": {"cell": {"a": 7.71, "c": 5.522}, "sites": [["Na", "4b", 0, 0.5, 0], ["Na", "8c", 0.1986, 0.1986, 0.098], ["Pb", "2a", 0, 0, 0.6578], ["O", "2a", 0, 0, 0.2748], ["O", "8d", 0.2725, 0, 0.7603]], "relaxed_in": "r²SCAN", "starting_structure": "a calculated one from the Materials Project"}, "values": {"lines_allowed_by_symmetry": 22, "strongest_line_cm-1": 554, "strongest_line_percent_of_area": 42, "strongest_line_efficiency_1e-9_per_cm_per_sr": 200, "total_efficiency_1e-9_per_cm_per_sr": 480, "lines": [{"frequency_cm-1": 118, "symmetry": "B2", "area_percent_of_strongest": 4, "kinetic_energy_and_motion": "Na 100%"}, {"frequency_cm-1": 151, "symmetry": "E", "area_percent_of_strongest": "<1", "kinetic_energy_and_motion": "Na 78%, Pb 17%"}, {"frequency_cm-1": 151, "symmetry": "A1", "area_percent_of_strongest": 1, "kinetic_energy_and_motion": "Na 89%"}, {"frequency_cm-1": 165, "symmetry": "A1", "area_percent_of_strongest": 8, "kinetic_energy_and_motion": "Na 48%, Pb 38%"}, {"frequency_cm-1": 165, "symmetry": "E", "area_percent_of_strongest": 7, "kinetic_energy_and_motion": "Na 74%"}, {"frequency_cm-1": 175, "symmetry": "B2", "area_percent_of_strongest": 1, "kinetic_energy_and_motion": "Na 99%"}, {"frequency_cm-1": 205, "symmetry": "B1", "area_percent_of_strongest": 10, "kinetic_energy_and_motion": "Na 96%"}, {"frequency_cm-1": 207, "symmetry": "E", "area_percent_of_strongest": 9, "kinetic_energy_and_motion": "Na 84%"}, {"frequency_cm-1": 222, "symmetry": "A1", "area_percent_of_strongest": 4, "kinetic_energy_and_motion": "Na 99%"}, {"frequency_cm-1": 235, "symmetry": "E", "area_percent_of_strongest": 3, "kinetic_energy_and_motion": "Na 82%, O 17%"}, {"frequency_cm-1": 259, "symmetry": "E", "area_percent_of_strongest": 3, "kinetic_energy_and_motion": "O 76%, Na 24%"}, {"frequency_cm-1": 270, "symmetry": "E", "area_percent_of_strongest": "<1", "kinetic_energy_and_motion": "O 77%, Na 17%; bends PbO₅ groups"}, {"frequency_cm-1": 284, "symmetry": "B1", "area_percent_of_strongest": 5, "kinetic_energy_and_motion": "O 84%, Na 16%; bends PbO₅ groups"}, {"frequency_cm-1": 308, "symmetry": "E", "area_percent_of_strongest": 2, "kinetic_energy_and_motion": "Na 53%, O 42%"}, {"frequency_cm-1": 318, "symmetry": "B1", "area_percent_of_strongest": 13, "kinetic_energy_and_motion": "Na 79%, O 21%"}, {"frequency_cm-1": 322, "symmetry": "E", "area_percent_of_strongest": "<1", "kinetic_energy_and_motion": "O 50%, Na 49%"}, {"frequency_cm-1": 322, "symmetry": "A1", "area_percent_of_strongest": "<1", "kinetic_energy_and_motion": "O 66%, Na 32%; bends PbO₅ groups"}, {"frequency_cm-1": 362, "symmetry": "B2", "area_percent_of_strongest": "<1", "kinetic_energy_and_motion": "O 99%; bends PbO₅ groups"}, {"frequency_cm-1": 455, "symmetry": "B1", "area_percent_of_strongest": 3, "kinetic_energy_and_motion": "O 91%; stretches Pb–O antisymmetrically"}, {"frequency_cm-1": 488, "symmetry": "A1", "area_percent_of_strongest": 53, "kinetic_energy_and_motion": "O 96%; stretches Pb–O antisymmetrically"}, {"frequency_cm-1": 491, "symmetry": "E", "area_percent_of_strongest": 7, "kinetic_energy_and_motion": "O 90%; stretches Pb–O antisymmetrically"}, {"frequency_cm-1": 554, "symmetry": "A1", "area_percent_of_strongest": 100, "kinetic_energy_and_motion": "O 99%; stretches Pb–O symmetrically"}], "optical_modes_by_where_symmetry_allows_them": {"Raman": "4B1 + 3B2", "Raman and infrared": "6A1 + 9E", "neither Raman nor infrared": "2A2"}, "mean_electronic_permittivity": 3.31}, "ground_state": {"method": "r²SCAN", "program": "dft", "energy_above_hull_meV_per_atom": 0, "magnetic_order": "none"}, "notes_on_the_results": {"notes": ["In the vibration at 554 cm⁻¹, with the largest move of an atom taken as 0.1 Å, the first-order changes of length include +0.03 to +0.10 Å for Pb–O (2.11 to 2.18 Å long, and changing most at 2.18) and −0.09 to +0.01 Å for Na–O (2.20 to 2.50 Å long, and changing most at 2.20).", "For the three strongest lines, the sites with at least 15% of the kinetic energy are: O2 (96%) in the A1 line at 554 cm⁻¹; O1 (91%) in the A1 line at 488 cm⁻¹; Na1 (75%) and O2 (21%) in the B1 line at 318 cm⁻¹. An element's sites are numbered in the structure's order.", "With a least direct gap of only 1.76 eV in r²SCAN, the Raman strengths are rough, and in our test a gap of 1.2 eV gave ZnO the wrong strongest line. They grow fast as a gap narrows, so any error in the gap shows in them, and a laser of 2.33 eV that is near the real gap, or above it, gives other strengths, by resonance.", "Polar modes are given at their transverse frequencies, with only the Raman area that is scattered within about 15 cm⁻¹ of those. Their longitudinal and oblique waves scatter at other frequencies, up to 566 cm⁻¹, and are left out of the lines, the total and the shares."]}, "run_times": {"this_property": ["r²SCAN DFPT Γ-point phonons, permittivity and Born charges with their ground state (12 atoms, 96 k-points, further k-points of its own for the field's response): 34 s on 16 vCPUs (AMD EPYC).", "r²SCAN DFPT Raman tensors and χ⁽²⁾ with their ground state (12 atoms, 4×4×4 k-mesh, 6×6×6 k-mesh for the density and further k-points of its own for the field's response): 70 s on 16 vCPUs (AMD EPYC).", "Together these used 28 vCPU-minutes."]}}